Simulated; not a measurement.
{"formula": "NaLi2LaCl6", "space_group": "R3", "property": "relaxed structure and formation energy", "method": {"name": "r²SCAN", "program": "dft", "known_error": "On oxides and halides in our tests, it missed measured formation enthalpies by 0.07 eV per atom and volumes by 1% on average. Its competing phases and elements may have used any of our builds. Put on one zero, their energies agreed within 0.13 meV per atom in nine of ten, but about one magnetic run in fifty ended in another state."}, "notes": ["A learned potential took the relaxation's first steps, and DFT finished it. No distortion of lower symmetry was looked for, except any that an order of spins or orbitals brings, so the crystal may be unstable against one.", "The hull is built from a list of measured and predicted phases of these elements, in the same method. Most of those were relaxed by a learned potential and then loosely by DFT, which in a few left the potential's cell as it was.", "A label such as Li1 counts that element's sites, in the structure's order.", "The formation energy is relative to bcc Na, bcc Li, double hcp La and Cl₂ molecules.", "Our list of phases has no other structure of this formula, so none was compared.", "The gap of a halide in r²SCAN is typically 25 to 35% too narrow, by our tests."], "structure": {"cell": {"a": 6.775, "c": 18.099}, "sites": [["Na", "3a", 0, 0, 0], ["Li", "3a", 0, 0, 0.2069], ["Li", "3a", 0, 0, 0.7055], ["La", "3a", 0, 0, 0.5022], ["Cl", "9b", 0.0489, 0.3417, 0.7752], ["Cl", "9b", 0.0499, 0.707, 0.2749]], "relaxed_in": "r²SCAN", "before_relaxation": {"source": "a calculated one from the Alexandria database", "space_group": "R3", "cell": {"a": 6.841, "c": 18.375}, "sites": [["Na", "3a", 0, 0, 0], ["Li", "3a", 0, 0, 0.2069], ["Li", "3a", 0, 0, 0.7077], ["La", "3a", 0, 0, 0.5037], ["Cl", "9b", 0.0416, 0.3415, 0.7741], ["Cl", "9b", 0.0499, 0.7065, 0.2732]]}}, "values": {"formation_energy_eV_per_atom": -2.314, "energy_above_hull_meV_per_atom": 52, "cohesive_energy_eV_per_atom": 3.91, "band_gap_eV": 4.98, "gap_is_direct": true, "least_direct_gap_eV": 4.98, "density_g_per_cm3": 2.69, "volume_Å3_per_atom": 23.98, "magnetic_order": "none", "dimensions_of_bonding": 3, "is_polar": true, "nearest_neighbours_Å": {"Li–Cl": 2.5, "Na–Cl": 2.77, "La–Cl": 2.79}, "neighbours": {"Na": "6 Cl (3 at 2.77 and 3 at 2.86 Å) [NaCl₆ octahedron, angles 78 to 106°]", "Li1": "6 Cl (3 at 2.50 and 3 at 2.74 Å) [LiCl₆ octahedron, angles 82 to 98°]", "Li2": "6 Cl (3 at 2.51 and 3 at 2.72 Å) [LiCl₆ octahedron, angles 83 to 97°]", "La": "6 Cl (3 at 2.79 and 3 at 2.82 Å) [LaCl₆ octahedron, angles 79 to 106°]", "Cl1": "2 Li at 2.51 and 2.74 Å, 1 La at 2.79 Å and 1 Na at 2.86 Å", "Cl2": "2 Li at 2.50 and 2.72 Å, 1 Na at 2.77 Å and 1 La at 2.82 Å"}, "shortest_distances_of_other_pairs_Å": {"Li–La": 3.68, "Na–Li": 3.74}, "lowest_mixture_of_other_formulas": [{"formula": "LaCl3", "space_group": "P6_3/m", "share_of_atoms": 0.4, "formation_energy_eV_per_atom": -2.794, "structure_is_from": "the Materials Project"}, {"formula": "LiCl", "space_group": "Fm-3m", "share_of_atoms": 0.4, "formation_energy_eV_per_atom": -2.071, "structure_is_from": "the Materials Project"}, {"formula": "NaCl", "space_group": "Fm-3m", "share_of_atoms": 0.2, "formation_energy_eV_per_atom": -2.098, "structure_is_from": "the Materials Project"}], "energy_above_that_mixture_meV_per_atom": 52}, "notes_on_the_results": {"notes": ["Through its 6 Cl, Na shares a face with 1 Li, edges with 3 Li, and corners with 3 Li and 6 La. Through its 6 Cl, Li1 shares a face with 1 Na, edges with 3 La, and corners with 3 Na and 6 Li (Li–Cl–Li 141 to 142°). Through its 6 Cl, Li2 shares a face with 1 La, edges with 3 Na, and corners with 6 Li (Li–Cl–Li 141 to 142°) and 3 La. Through its 6 Cl, La shares a face with 1 Li, edges with 3 Li, and corners with 6 Na and 3 Li.", "No moments survive from a start with parallel spins.", "The band gap is direct, at Γ."]}, "run_times": {"relaxation_and_ground_state": ["The learned potential PET-MAD, first guess at the structure, which DFT may not use (10 atoms): 12 s on 4 vCPUs (AMD EPYC).", "r²SCAN single point, 2 runs (10 atoms): 11 s (50 k-points, spin-polarised) and 28 s (196 k-points) on 4 vCPUs (Intel Xeon).", "r²SCAN relaxation (10 atoms, 50 k-points, 5 steps): 10 s on 4 vCPUs (Intel Xeon).", "r²SCAN single point with band energies, 2 runs (10 atoms, 50 k-points): 11 s (bands at 4 k-points) and 23 s (bands at 40 k-points) on 4 vCPUs (Intel Xeon).", "Together these used 6.3 vCPU-minutes."]}}